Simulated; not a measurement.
{"formula": "BaCO3", "space_group": "Pmmn", "property": "point defect", "of": {"defect": "Na on Ba's site"}, "method": {"name": "r²SCAN supercell at one k-point, searched from several starting structures in PBEsol, relaxed in VASP, given its energies by single points in our DFT code, corrected for its size, and set against HSE06's band edges", "program": "VASP 6.6.1 for the supercells' structures, with our DFT code for their energies, our DFT code for the band edges and the permittivity, and pydefect 0.10.1 for the correction", "known_error": "Twenty-four acceptors' levels were 0.26 eV from measured ones on average, and mostly too deep, and localised holes were up to 0.8 eV too deep; formation energies were 0.5 eV off for Schottky and Frenkel pairs, nearly all in halides, and a like calculation of neutral oxygen vacancies was 0.8 eV off. All those tests but the oxygen vacancies' had VASP's energies for the supercells, and not our DFT code's. The cells weren't relaxed again in our DFT code, which would usually change the energies only slightly. A capture's relaxation and emission peak are more sensitive to that."}, "notes": ["Charges from +1 to −1 were calculated, in a supercell of 80 atoms whose images lie 10.8 Å apart. There, at one mean-value k-point, away from Γ, VASP relaxed eight defect structures with PBEsol, and then, with r²SCAN, the best at each charge that the defect held. A relaxation stops, often at its first step in the second functional, once it is predicted to gain under 4 meV more in the first or 8 meV in the second, and that gain is counted. One that runs out of steps may have up to 50 meV left. The size correction (after Kumagai and Oba) uses a static permittivity of 10.7 to 15.8 by axis.", "The remaining notes are on the crystal's structure and ground state.", "The gap in r²SCAN is typically 20 to 30% too narrow, by our tests."], "caution": "Some of these results are doubtful; see the notes after them.", "values": {"host_band_gap_eV": 6.47, "stable_charges": [0, -1], "further_charges_may_be_stable": true, "transition_levels": [{"charges": "0/-1", "above_valence_band_eV": 1.25, "below_conduction_band_eV": 5.22, "kind": "hole localised at the defect"}], "formation_energy_with_fermi_level_at_valence_band_top_eV": {"0": 1.25, "-1": 2.5}, "formation_energy_with_fermi_level_in_mid_gap_eV": -0.73, "growth_for_these_energies": {"favours_the_defect": "most", "chemical_potentials_from_elements_at_0_K_eV": {"Na": -2.96, "Ba": -6.69}, "in_equilibrium_with": ["O₂ gas at 1000 K and 1 bar", "solid Na₂C₂O₅ from our own calculations"]}, "unpaired_electrons": {"0": 1, "-1": 0}, "capture_of_a_carrier": {"charge_before": 0, "captures": "electron", "zero_phonon_line_eV": 5.22, "relaxation_energy_eV": 1.36, "mean_phonon_energy_meV": 70, "huang_rhys_factor": null, "classical_barrier_to_nonradiative_capture_eV": 2.74, "emission_peak_if_radiative_eV": 3.86, "emission_width_at_300_K_eV": 0.78}}, "structure": {"origin_choice": 2, "cell": {"a": 5.188, "b": 5.539, "c": 4.627}, "sites": [["Ba", "2a", 0.25, 0.25, 0.1226], ["C", "2b", 0.25, 0.75, 0.4952], ["O", "2b", 0.25, 0.75, 0.216], ["O", "4e", 0.25, 0.5486, 0.6342]], "relaxed_in": "r²SCAN", "starting_structure": "a calculated one from the Materials Cloud three-dimensional crystals database, as copied in the data set Massive Atomic Diversity"}, "ground_state": {"method": "r²SCAN", "program": "our DFT code", "energy_above_hull_meV_per_atom": 47, "magnetic_order": "none"}, "notes_on_the_results": {"notes": ["Aligned by the mean electrostatic potential, HSE06's valence-band top lies 0.89 eV below r²SCAN's, and its conduction-band bottom 0.40 eV above r²SCAN's, whose gap is 5.19 eV with the supercell's settings. Unless it is said below, a deep level stays put while those edges move, so its depth changes by that edge's shift.", "The formation energies and levels are from single points in our DFT code with r²SCAN, at the same k-point, on the structures that VASP relaxed: the perfect cell's and the defect's at a charge of −1, and also as the trapped hole distorts it. The elements' energies are our DFT code's too, as the chemical potentials are. The structures, the spins, the orbitals that decide which states count and the relaxation that follows a capture are VASP's. So are r²SCAN's own gap and band edges above, and the energy by which the perfect crystal traps a carrier, which therefore compares only roughly with the energies here.", "At the level (0/−1) the hole is localised on and around one O (one with 4 Ba and 1 C neighbours). Its energy is taken from the orbital that it empties, in the distorted cell with that orbital filled, since r²SCAN would spread it out, and moves with the valence-band top from r²SCAN to HSE06. It isn't known whether the defect can turn positive, since no starting structure put a second hole into the first one's distortion.", "At a charge of −1, it has 8 O at 2.40 to 2.96 Å and 4 C at 2.88 to 2.96 Å, where Ba had 12 O at 2.80 to 3.04 Å and 4 C at 3.14 to 3.26 Å (of which 4 O are now 3.34 to 3.54 Å away), and lies 0.6 Å off the site. At a charge of 0 the defect has the localised hole. 44% of its orbital is on one O, with 50% in all on two more O nearby. The first O's bond to C, of 1.30 Å, hardly changes, and its 4 bonds to Ba, of 2.86 to 3.04 Å, lengthen by between 0.01 and 0.36 Å. The O moves 0.29 Å relative to those neighbours.", "At a charge of 0 the defect can capture an electron from the conduction-band bottom, which frees 5.22 eV. The atoms then move, by 5.2 amu^½ Å in mass-weighted distance, and give 1.36 eV to phonons, so the emission peaks at 3.86 eV. Of that relaxation, 0.53 eV is the correction for the cell's size, mostly for the ions' polarisation beyond it. The motion and its forces are only those within the cell. By the forces that set off that motion, the phonons' mean energy is 70 meV, and so the Huang–Rhys factor is 19. That makes the band 0.73 eV wide at half its height in the cold, and 0.78 eV at 300 K. The two states' parabolas cross 2.7 eV up, which is the classical barrier to capture without light. Any error in HSE06's gap passes into these energies. Stiff modes rule the phonons' mean energy, and far softer ones the atoms' motion, so that Huang–Rhys factor can't be trusted. The electron is taken from its band's edge, though by this method it first traps itself in this crystal, by 1.50 eV, which would lower the zero-phonon line by as much. In our tests in GaN, this method's emission peaks were 0.15 to 0.9 eV too low.", "By this method a hole also traps itself in the perfect crystal, by 0.76 eV, so no more than the rest of its depth binds it to the defect.", "O₂ is taken as no richer than at 1000 K and 1 bar, and all else is at 0 K. With the Fermi level less than 3.97 eV below the conduction-band bottom its energy is below zero, so it would form until it had pushed the Fermi level back.", "Only the nearest neighbours are listed, so longer bonds may be left out. HSE06 often makes so wide a gap too narrow, by a few tenths of an eV or, in the widest, by over 2 eV, so levels may lie further from one edge or both than is given, and one just inside the true gap may be missed. The edges' error also passes into the formation energies of charged states, and of those with a shallow or localised carrier.", "The remaining notes are on the crystal's structure and ground state.", "The crystal lies 47 meV per atom above another structure of this formula, a measured one (COD 9013804) in space group Pnma."]}, "run_times": {"this_property": ["Our DFT code, r²SCAN single point (10 atoms, 72 k-points): 6 s on 4 vCPUs (AMD EPYC).", "Our DFT code, HSE06 single point with band energies (10 atoms, 36 k-points, bands at 4 k-points): 25 s on 16 vCPUs (AMD EPYC).", "Our DFT code, r²SCAN single point with band energies (10 atoms, 192 k-points, bands at 4 k-points): 10 s on 4 vCPUs (AMD EPYC).", "Our DFT code, r²SCAN DFPT Γ-point phonons, permittivity and Born charges with their ground state (10 atoms, 72 k-points, further k-points of its own for the field's response): 20 s on 16 vCPUs (AMD EPYC).", "pydefect, finite-size charge corrections, 18 runs: 2 to 4 s each on 4 vCPUs (AMD EPYC), summing to 46 s.", "Our DFT code, r²SCAN single point, 3 runs (80 atoms, 1 k-point): from 44 s (charged cell) to 49 s on 4 vCPUs (Intel Xeon), summing to 2.4 min.", "Our DFT code, r²SCAN single point with band energies (10 atoms, 192 k-points, bands at 18 k-points): 17 s on 4 vCPUs (Intel Xeon).", "Its runs, timed or not, include those on the perfect crystal, and any on an element, but not those behind its hull of competing phases."]}}